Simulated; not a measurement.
{"formula": "VO2", "space_group": "C2/m", "property": "magnetic ordering temperature, exchange couplings and magnons", "method": {"name": "r²SCAN+U (U = 1 eV on V) fit to collinear orders' energies, with a classical Monte Carlo", "program": "The DFT code and UppASD 6.0.2", "known_error": "On oxides and fluorides with a U it was mostly too low, and came within a quarter of the measured ordering temperature for 7 of 9 in our first test but only 1 of 11 in a second, where it gave 0.1 to 2 times the measured one, and it was far too high for a ferromagnetic iodide."}, "notes": ["The couplings are from the energies of collinear orders, with the relaxed crystal held. 30 runs were made, in cells of up to 24 atoms. The k-meshes have 72 to 256 points.", "The Curie–Weiss temperature is much rougher than an ordering temperature, and can have the wrong sign where couplings compete.", "A coupling's neighbours are the number of such pairs that an atom of its first site has, on average.", "With the same couplings, quantum spins S would have mean-field and Curie–Weiss temperatures (S + 1)/S times as large as these classical ones.", "With a U the couplings and magnons may still be too strong. Classical spins order too low, which can hide that in the temperature.", "The remaining notes are on the crystal's structure and ground state.", "A crystal with this formula and space group has been made, but this one began from another, predicted structure, and needn't have the same arrangement of atoms.", "r²SCAN+U can choose the wrong magnetic order, or give one to a crystal that really has none.", "A U can give moments to a compound with one d electron that really has none, as it does the metal SrVO₃, and VO₂, whose ions really pair."], "caution": "The crystal's structure or ground state is in some doubt; see the notes after the results.", "values": {"curie_temperature_K": 148, "mean_field_temperature_K": 204, "curie_weiss_temperature_K": 204, "model_keeps_the_order": true, "magnon_bandwidth_meV": 166, "spin_wave_stiffness_meV_Å2": 195, "exchange_stiffness_pJ_per_m": 2.4, "mean_spins_with_what_they_induce_μB": {"V": 1.0}, "chief_couplings": [{"pair": "V–V", "distance_Å": 2.94, "neighbours": 2, "J_meV": 12.7}, {"pair": "V–V", "distance_Å": 3.01, "neighbours": 1, "J_meV": 5.7}, {"pair": "V–V", "distance_Å": 3.3, "neighbours": 1, "J_meV": 2.9}, {"pair": "V–V", "distance_Å": 3.63, "neighbours": 2, "J_meV": 4.5}, {"pair": "V–V", "distance_Å": 3.83, "neighbours": 2, "J_meV": 2.3}, {"pair": "V–V", "distance_Å": 4.4, "neighbours": 2, "J_meV": 0.28}, {"pair": "V–V", "distance_Å": 4.87, "neighbours": 2, "J_meV": -0.19}, {"pair": "V–V", "distance_Å": 4.93, "neighbours": 2, "J_meV": 0.6}, {"pair": "V–V", "distance_Å": 5.06, "neighbours": 2, "J_meV": 0.17}, {"pair": "V–V", "distance_Å": 5.28, "neighbours": 4, "J_meV": 0.41}, {"pair": "V–V", "distance_Å": 5.42, "neighbours": 4, "J_meV": 0.09}, {"pair": "V–V", "distance_Å": 5.48, "neighbours": 4, "J_meV": 0.43}]}, "measured": ["Measured on V2O4 (rutile, P42/mnm): Curie-Weiss temperature -720 K (magnetic susceptibility).", "Measured on VO2 (P42/mnm): Curie-Weiss temperature -629 K (fit above the metal-insulator transition)."], "structure": {"cell": {"a": 10.151, "b": 3.831, "c": 3.633, "beta": 109.94}, "sites": [["V", "4i", 0.1346, 0, 0.3434], ["O", "4i", 0.0869, 0, 0.8354], ["O", "4i", 0.3286, 0, 0.5717]], "relaxed_in": "r²SCAN+U (U = 1 eV on V)", "starting_structure": "a calculated one from the Alexandria database"}, "ground_state": {"method": "r²SCAN+U", "program": "dft", "energy_above_hull_meV_per_atom": 18, "magnetic_order": "ferromagnetic"}, "notes_on_the_results": {"notes": ["They are fitted to E = −Σ J e·e over pairs of unit vectors, so a positive J favours parallel spins. There are 16 couplings, out to 6.9 Å, which take in those of longer bonds. Of the couplings, 4 are too small to tell from none, and taken as none. The fit misses the energies by 0.09 meV per spin, where those energies span 42 meV per spin.", "All of one atom's couplings add up to: V +52.8 meV.", "In the model this order is stable against every small turn, so no spiral, canting or other order lies lower.", "The magnons are from linear spin-wave theory without anisotropy. Their stiffness is the geometric mean of three principal values that run from 160 to 230 meV Å².", "The remaining notes are on the crystal's structure and ground state.", "The crystal lies 18 meV per atom above another structure of this formula, one from our own calculations in space group P2_1/c.", "Another structure of this formula, a measured one (COD 3000344) in space group P2_1/c, lies 9 meV per atom below the crystal.", "The gap depends on the magnetic order: on the k-points of the final runs in r²SCAN+U, an order with opposed spins at +10.1 meV per V has a gap about 0.5 eV wider than the given order's."]}, "run_times": {"this_property": ["r²SCAN+U single point, 11 runs (spin-polarised): from 10 s (6 atoms, 256 k-points) to 16 s (12 atoms, 128 k-points) on 4 vCPUs (AMD EPYC), summing to 2.5 min.", "r²SCAN+U single point, 19 runs (spin-polarised): from 6 s (12 atoms, 160 k-points) to 16 s (24 atoms, 72 k-points) on 16 vCPUs (AMD EPYC), summing to 3.8 min.", "UppASD, classical Heisenberg Monte Carlo temperature scan with the model's ground state and spin waves (2 spins and 28 couplings per cell, supercells of some thousands of spins): 16 s on 16 vCPUs (Intel Xeon).", "Together these used 75 vCPU-minutes."]}}